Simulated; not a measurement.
{"formula": "Fe3Rh2Ir4", "space_group": "C2/m", "property": "Bader charges", "method": {"name": "r²SCAN, with Bader's analysis of the density", "program": "our DFT code", "known_error": "In our tests on over 100 crystals, our DFT code's and VASP's mean charges of an element differed by 0.01 e in the median, and by about 0.3 e at most, in perchlorates, where our DFT code's match a calculation with all the electrons."}, "notes": ["Sites are numbered by element in the order of the structure's list, and are given only where an element's atoms differ by 0.05 e or more.", "A Bader charge is not an oxidation state: in a salt it's usually smaller, and in an alloy it also counts how the atoms share the space.", "Our own script averages the atoms' charges, and gives any maximum of the density on a bond between two like atoms of a non-metal or metalloid to those atoms.", "Electrons between the atoms, as in an electride, count as an atom's unless the density has a maximum there.", "The values leave out spin–orbit coupling.", "The remaining notes are on the crystal's structure and ground state.", "r²SCAN puts the magnetic metals Cr, Fe and Co too low in energy beside many of their compounds, so one that has been made can seem unstable, most of all where that element is among its competing phases.", "r²SCAN can give a metal moments that are too large, or that the real one lacks, and can choose the wrong order."], "structure": {"cell": {"a": 8.472, "b": 3.795, "c": 8.002, "beta": 109.17}, "sites": [["Fe", "2a", 0, 0, 0], ["Fe", "4i", 0.3368, 0, 0.4404], ["Rh", "4i", 0.3314, 0, 0.7749], ["Ir", "4i", 0.0055, 0, 0.3378], ["Ir", "4i", 0.3353, 0, 0.112]], "relaxed_in": "r²SCAN", "starting_structure": "a calculated one from the Alexandria database"}, "values": {"mean_charges_e": {"Fe": 0.73, "Rh": -0.15, "Ir": -0.47}, "charges_of_unlike_sites_e": {"Fe1": 0.81, "Fe2": 0.7, "Ir1": -0.57, "Ir2": -0.37}, "mean_basin_volumes_Å3": {"Fe": 9.7, "Rh": 14.0, "Ir": 16.1}}, "ground_state": {"method": "r²SCAN", "program": "our DFT code", "energy_above_hull_meV_per_atom": 70, "magnetic_order": "antiferromagnetic"}, "run_times": {"this_property": ["Our DFT code, r²SCAN single point with Bader charges (18 atoms, 378 k-points, spin-polarised): 71 s on 16 vCPUs (AMD EPYC)."]}}